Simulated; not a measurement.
{"material": "amorphous Ni₆₂Zr₂₅Si₁₃", "family": "amorphous metals", "design": {"base": "Ni", "second": "Zr", "second_percent": 25, "third": "Si", "third_percent": 13, "fourth": null, "fourth_percent": 0}, "nominal_atomic_percent": {"Ni": 62.0, "Si": 13.0, "Zr": 25.0}, "method": "One cell of this glass, which learned potentials quenched from the melt and DFT then relaxed. One cell's values scatter about the glass's. So fast a quench leaves more disorder than a real glass has, and the composition may really crystallise or unmix. VASP then calculated the cells in r²SCAN at one k-point, without spin. A cell counts as relaxed if no force is over 0.15 eV/Å. For the moduli, our DFT code relaxed the atoms of this cell further, to a tolerance of 0.01 eV/Å, in r²SCAN at one k-point, at VASP's volume and with spin treated as in VASP. No atom moved by more than 0.03 Å. Our DFT code then relaxed the atoms again under each of six strains, at ±1%. A cell gives no moduli if an atom then moves by over 0.15 Å. One k-point is coarse for a metal, so a finer mesh could move the moduli either way. The moduli are Voigt's averages, an upper bound. Neighbours are counted within the mean of their solid-angle shells, and their means are over the atoms. The mean bond length is over all those pairs. The check against measurements used each kind of bond's median instead, and not this mean. The formation energy is from the elements' crystals and molecules, whose runs had their own cutoff and k-meshes, with no correction.", "check_against_measurements": {"summary": "Against measurements on amorphous metals, this method's mean error, and its root-mean-square error in a change, were: density 3% high and 9% (31 cases); Young's modulus 9% low and 17% (58 cases, and 2 with no value). Over amorphous materials of all sorts, they were 1% high and 2% for 50 bond lengths, and 1% high and 13% for 53 coordination numbers. No formation energy or thermal conductivity was compared. Magnetisations were compared almost only for alloys rich in Fe, Co and Ni. The spins start parallel, so a dilute alloy can keep a moment here and really be no ferromagnet, as Co₄₅Y₅₅ did, with 0.12 T. Moduli for which DFT relaxed the atoms under strain, as here, weren't compared with measurements. In those that were, a learned potential proposed how the atoms shift, which relaxes them less fully, and so gives stiffer values. So this record's method is probably further below measured moduli, on average, than that comparison shows.", "properties": {"density": {"bar": "missed, with an error in a change of 9%, against a bar of 5.5% and 80% for predicting no change", "least_change_taken_as_resolved": "10%"}, "Young's modulus": {"bar": "unchecked", "least_change_taken_as_resolved": "22%"}}}, "atoms_in_the_cell": {"Ni": 62, "Si": 13, "Zr": 25}, "density_g_per_cm3": 7.719, "youngs_modulus_gpa": 111.748, "mean_coordination": 11.88, "mean_bond_length_angstrom": 2.698, "formation_energy_ev_per_atom": -0.455, "bulk_modulus_gpa": 173.898, "shear_modulus_gpa": 40.114, "failures": [], "structure_from_the_learned_potential": {"cubic_cell_side_angstrom": 11.072, "positions_angstrom": {"Ni": [[6.28, 6.624, 6.288], [3.831, 2.695, 9.387], [10.495, 0.432, 6.05], [2.573, 2.916, 1.887], [7.023, 6.517, 1.766], [2.632, 6.728, 6.32], [10.711, 8.446, 10.052], [8.755, 7.56, 0.297], [8.541, 6.577, 4.8], [10.515, 1.845, 9.143], [10.468, 4.109, 10.454], [4.41, 0.755, 10.717], [3.439, 5.246, 1.786], [3.855, 9.051, 4.187], [7.895, 2.892, 5.926], [1.831, 9.242, 2.762], [0.31, 4.066, 4.181], [5.334, 5.303, 0.64], [5.997, 0.431, 6.63], [3.673, 6.837, 10.48], [4.439, 6.995, 8.078], [3.453, 0.4, 8.488], [0.094, 5.113, 8.338], [4.392, 5.051, 6.403], [2.863, 5.105, 8.373], [7.948, 9.999, 6.696], [10.152, 7.324, 7.759], [1.345, 2.239, 5.588], [4.966, 3.329, 2.641], [8.368, 8.44, 9.081], [9.97, 2.17, 4.268], [7.387, 6.21, 8.446], [8.598, 2.916, 0.386], [4.188, 9.164, 9.364], [8.862, 5.252, 6.79], [8.496, 10.177, 2.75], [6.089, 2.456, 7.879], [1.498, 3.131, 8.536], [0.879, 8.84, 6.772], [6.225, 8.618, 7.758], [5.503, 3.051, 5.177], [0.171, 7.164, 3.151], [7.701, 5.273, 10.781], [7.771, 2.887, 3.201], [5.819, 10.158, 2.905], [5.289, 9.779, 0.475], [1.135, 5.167, 2.284], [0.265, 3.117, 1.425], [2.576, 6.788, 3.47], [1.737, 4.452, 6.496], [1.965, 7.194, 1.196], [10.756, 11.019, 3.632], [10.9, 10.81, 10.651], [1.596, 10.017, 8.815], [6.32, 2.52, 10.337], [8.32, 1.176, 7.663], [1.176, 0.287, 1.71], [5.799, 1.397, 3.579], [11.0, 6.409, 0.424], [8.371, 10.005, 11.034], [3.461, 1.887, 4.18], [8.792, 7.668, 2.796]], "Si": [[6.567, 4.439, 6.804], [7.162, 8.833, 1.572], [9.574, 6.211, 9.675], [9.084, 4.301, 4.655], [1.696, 8.246, 4.829], [4.366, 2.979, 0.499], [1.119, 1.969, 3.337], [8.202, 7.751, 6.796], [4.716, 11.027, 4.876], [6.886, 3.906, 1.382], [8.667, 0.982, 10.088], [4.436, 6.942, 4.912], [1.191, 0.96, 7.677]], "Zr": [[4.547, 7.681, 2.009], [6.696, 8.583, 4.56], [0.093, 6.143, 5.66], [3.665, 0.339, 2.199], [1.973, 4.696, 10.811], [3.835, 9.255, 6.897], [6.217, 7.629, 10.293], [10.031, 10.202, 8.248], [6.756, 0.855, 1.233], [10.452, 3.052, 6.808], [5.23, 4.773, 9.234], [6.316, 10.884, 9.073], [10.589, 9.047, 1.547], [3.659, 2.382, 6.822], [2.394, 9.443, 0.079], [6.402, 5.174, 3.92], [8.323, 3.607, 8.886], [2.976, 4.384, 4.241], [9.832, 1.174, 1.635], [9.489, 5.111, 2.03], [1.629, 7.334, 8.779], [9.945, 9.001, 4.91], [1.856, 10.904, 5.065], [1.702, 1.505, 10.53], [7.955, 0.597, 4.728]]}}, "structure_relaxed_by_dft": {"cubic_cell_side_angstrom": 11.057, "positions_angstrom": {"Ni": [[6.308, 6.57, 6.298], [3.872, 2.644, 9.37], [10.446, 0.48, 6.023], [2.568, 2.942, 1.921], [6.991, 6.49, 1.746], [2.611, 6.733, 6.296], [10.697, 8.466, 9.976], [8.756, 7.56, 0.257], [8.491, 6.571, 4.766], [10.485, 1.905, 9.153], [10.539, 4.09, 10.484], [4.394, 0.674, 10.66], [3.509, 5.298, 1.911], [3.826, 9.049, 4.223], [7.85, 2.838, 5.864], [1.809, 9.249, 2.791], [0.3, 4.108, 4.096], [5.297, 5.218, 0.607], [6.117, 0.578, 6.463], [3.704, 6.851, 10.452], [4.403, 7.016, 8.065], [3.347, 0.377, 8.477], [0.045, 5.059, 8.35], [4.385, 5.088, 6.407], [2.884, 5.096, 8.374], [7.897, 9.976, 6.678], [10.081, 7.234, 7.783], [1.333, 2.284, 5.573], [4.967, 3.307, 2.632], [8.344, 8.489, 9.038], [10.011, 2.19, 4.229], [7.447, 6.203, 8.449], [8.617, 2.921, 0.409], [4.237, 9.21, 9.392], [8.778, 5.205, 6.726], [8.518, 10.118, 2.695], [6.082, 2.452, 7.899], [1.511, 3.139, 8.56], [0.827, 8.733, 6.787], [6.204, 8.587, 7.736], [5.434, 3.063, 5.185], [0.165, 7.119, 3.186], [7.641, 5.244, 10.748], [7.842, 2.85, 3.154], [5.821, 10.162, 2.913], [5.322, 9.767, 0.51], [1.179, 5.19, 2.245], [0.243, 3.13, 1.53], [2.567, 6.783, 3.527], [1.729, 4.452, 6.518], [2.012, 7.217, 1.202], [10.762, 10.987, 3.614], [10.852, 10.813, 10.61], [1.511, 10.001, 8.776], [6.334, 2.619, 10.382], [8.348, 1.201, 7.651], [1.179, 0.257, 1.685], [5.814, 1.393, 3.647], [0.028, 6.427, 0.325], [8.319, 10.008, 11.009], [3.442, 1.863, 4.197], [8.775, 7.633, 2.766]], "Si": [[6.536, 4.381, 6.787], [7.143, 8.798, 1.574], [9.55, 6.151, 9.72], [9.068, 4.285, 4.605], [1.642, 8.253, 4.827], [4.322, 2.862, 0.518], [1.147, 1.904, 3.34], [8.2, 7.733, 6.769], [4.674, 11.005, 4.904], [6.91, 3.93, 1.419], [8.673, 0.975, 10.062], [4.45, 6.962, 4.959], [1.15, 1.009, 7.683]], "Zr": [[4.517, 7.709, 2.013], [6.672, 8.591, 4.576], [0.068, 6.096, 5.671], [3.667, 0.326, 2.196], [2.065, 4.718, 10.869], [3.796, 9.215, 6.923], [6.242, 7.648, 10.266], [10.003, 10.239, 8.185], [6.74, 0.894, 1.251], [10.398, 3.052, 6.784], [5.232, 4.801, 9.197], [6.318, 10.913, 8.972], [10.621, 9.006, 1.512], [3.646, 2.354, 6.835], [2.39, 9.47, 0.032], [6.384, 5.145, 3.924], [8.315, 3.601, 8.893], [2.981, 4.367, 4.269], [9.822, 1.121, 1.599], [9.52, 5.143, 1.983], [1.591, 7.249, 8.818], [9.926, 8.962, 4.87], [1.808, 10.883, 5.143], [1.663, 1.581, 10.569], [8.052, 0.564, 4.631]]}}, "run_times": ["melt and quench on the learned potential PET-MAD-S 1.6, 6 runs (100 atoms): 4,558 to 8,789 s each on 4 vCPUs (AMD EPYC, Intel Xeon).", "tight r²SCAN relaxation in our DFT code, 6 runs (100 atoms): 26 to 45 s each on 16 vCPUs (AMD EPYC).", "r²SCAN relaxations in our DFT code at a strain of each sign, 22 runs (100 atoms): 53 to 148 s each on 16 vCPUs (AMD EPYC, Intel Xeon)."]}